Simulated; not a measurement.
{"formula": "K2CuFe(CN)6", "space_group": "C2/m", "property": "magnetic ground state among collinear orders", "method": {"name": "r²SCAN", "program": "dft", "known_error": "On insulators without a U in our tests, it told rightly whether a magnet has a net moment or is an antiferromagnet in 124 of 135, missed measured ordered moments by 0.4 μB on average, and gave an order to 9 of 22 that really have none. Its competing phases and elements may have used one too. Put on one zero, their energies agreed within 0.13 meV per atom in nine of ten, but about one magnetic run in fifty ended in another state."}, "notes": ["The moments are spins alone, and a site's is that within a sphere whose radius is about 0.4 of its atom's shortest bond.", "A label such as N2 counts that element's sites, in the structure's order."], "caution": "Some of these results are doubtful; see the notes after them.", "structure": {"cell": {"a": 12.306, "b": 6.906, "c": 6.903, "beta": 121.57}, "sites": [["K", "4i", 0.2526, 0, 0.7827], ["Cu", "2a", 0, 0, 0], ["Fe", "2d", 0, 0.5, 0.5], ["C", "4i", 0.3248, 0, 0.4026], ["C", "8j", 0.0308, 0.3123, 0.7181], ["N", "4i", 0.2168, 0, 0.3436], ["N", "8j", 0.053, 0.2014, 0.8623]], "relaxed_in": "r²SCAN", "starting_structure": "a calculated one from the Materials Project"}, "values": {"magnetic_order": "ferromagnetic", "kind_of_order_is_decided_in_this_method": false, "net_moment_μB_per_formula_unit": 1.0, "magnetisation_T": 0.047, "site_moments_μB": {"Cu": 0.7, "Fe": 0.05, "N2": 0.03}, "list_of_orders": [{"order": "spins opposed in all of the Cu–Cu pairs at 6.90 Å and half at 7.06 Å", "energy_meV_per_magnetic_atom": -0.1}, {"order": "spins opposed in none of the Cu–Cu pairs at 6.90 Å and all at 7.06 Å", "energy_meV_per_magnetic_atom": -0.1}, {"order": "parallel spins", "energy_meV_per_magnetic_atom": 0}, {"order": "spins opposed in half of the Cu–Cu pairs at 6.90 Å and half at 7.06 Å", "energy_meV_per_magnetic_atom": 1.3}]}, "ground_state": {"method": "r²SCAN", "program": "dft", "energy_above_hull_meV_per_atom": 158}, "notes_on_the_results": {"notes": ["By their coarse meshes of k-points, the list's energies can be several meV off.", "The crystal's relaxation moved far from the starting structure.", "The crystal's relaxation began in space group P-1 with 16 atoms in the primitive cell, and ended within 0.03 Å of the higher symmetry of space group C2/m.", "The magnetic order is undecided, since the lowest states are too close to rank with confidence. One of them has opposed spins and no net moment, and the values are for another.", "No state is clearly lower than this one, of those found from eight collinear starts. The list's distances and energies, per Cu, are from rougher runs with fewer k-points, on the structure relaxed from parallel spins. With the two compared states relaxed and with the full k-points, the best other state lies 0.1 meV per Cu lower. That is so slight that parallel spins are shown by convention. The gap depends on the order: in r²SCAN and on the same k-points, another state, with opposed spins and no net moment, has a gap that is 0.07 eV wider. The list leaves out further states, from +1.6 up.", "Without a U, the gap in r²SCAN of a compound with moments on an open d shell can be several times too narrow."]}}